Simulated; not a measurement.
{"material": "amorphous Ge₄₀As₁₃S₂₄Se₂₃", "family": "selector and phase-change alloys", "design": {"base": "Ge", "second": "S", "second_percent": 24, "third": "As", "third_percent": 13, "fourth": "Se", "fourth_percent": 23}, "nominal_atomic_percent": {"As": 13.0, "Ge": 40.0, "S": 24.0, "Se": 23.0}, "method": "One cell of this glass, which learned potentials quenched from the melt and DFT then relaxed. One cell's values scatter about the glass's. The melts were cooled under a load, which was chosen to bring six trial glasses near their measured densities. So fast a quench leaves more disorder than a real glass has, and the composition may really crystallise or unmix. VASP then calculated the cells in r²SCAN+rVV10 at one k-point, without spin. A cell counts as relaxed if no force is over 0.15 eV/Å. A learned potential proposes how the ions follow a strain or a field, and directions in which it slides are pinned. That can leave one cell's modulus a fifth too high. The moduli are Voigt's averages, an upper bound. Neighbours are counted within 0.4 Å of the sum of their covalent radii but not across four-membered rings, and their means are over the atoms. The mean bond length averages each kind of bond's median. The formation energy is from the elements' crystals and molecules, whose runs had their own cutoff and k-meshes, with no correction. The electrons' responses are plain r²SCAN's. The spectrum is of independent electrons on a finer mesh, with the empty bands raised by HSE06's shift. Tauc's line is fitted where α is 100,000 to 400,000 per cm. The index is at 1550 nm, from that spectrum alone. The index leaves out the defects' absorption, below the Tauc gap or under 0.25 eV in r²SCAN. A nearly gapless cell's index can be a fifth from the others'.", "check_against_measurements": {"summary": "Against measurements on chalcogenide films and glasses, this method's mean error, and its root-mean-square error in a change, were: density 3% low and 4% (32 cases, and 1 with no value); Young's modulus 14% low and 20% (32 cases); index 7% high and 11% (18 cases); dielectric constant κ 4% high and 24% (8 cases, and 2 with no value); Tauc gap 22% low and 29% (27 cases). Over amorphous materials of all sorts, they were 1% high and 2% for 50 bond lengths, and 1% high and 13% for 53 coordination numbers. Between like materials the Tauc gap did no better than predicting no change. There were too few cases to judge dielectric constant κ. No formation energy or thermal conductivity was compared.", "properties": {"density": {"bar": "met", "least_change_taken_as_resolved": "10%"}, "Young's modulus": {"bar": "missed, with an error in a change of 20%, against a bar of 13% and 44% for predicting no change", "least_change_taken_as_resolved": "22%"}, "refractive index": {"bar": "missed, with an error in a change of 11%, against a bar of 3.5% and 22% for predicting no change", "least_change_taken_as_resolved": "13%"}, "mean bond length": {"bar": "missed, with an error in a change of 2.7% among films, against a bar of 2% and 22% for predicting no change", "least_change_taken_as_resolved": "4%"}, "mean coordination number": {"bar": "missed, with an error in a change of 13% (15% among films), against a bar of 10% and 69% for predicting no change", "least_change_taken_as_resolved": "17%"}}, "failed": {"Tauc gap, between like materials": "an error in a change of 29%, against a bar of 9% and 24% for predicting no change"}}, "atoms_in_the_cell": {"As": 12, "Ge": 40, "S": 24, "Se": 23}, "density_g_per_cm3": 4.043, "youngs_modulus_gpa": 25.993, "mean_coordination": 2.909, "mean_bond_length_angstrom": 2.395, "formation_energy_ev_per_atom": -0.134, "static_dielectric_constant": 12.32, "refractive_index": 2.887, "tauc_gap_ev": 1.319, "bulk_modulus_gpa": 18.379, "shear_modulus_gpa": 10.28, "electronic_dielectric_constant": 7.721, "hse06_gap_between_levels_at_gamma_ev": 1.432, "failures": [], "structure_from_the_learned_potential": {"cubic_cell_side_angstrom": 13.702, "positions_angstrom": {"As": [[2.518, 11.288, 3.218], [8.055, 8.803, 7.647], [1.654, 1.103, 1.414], [5.804, 12.471, 11.098], [5.165, 9.194, 12.86], [12.602, 3.458, 10.377], [5.664, 6.951, 1.97], [12.858, 9.07, 3.91], [5.627, 5.072, 0.39], [3.486, 2.264, 2.553], [1.66, 7.845, 0.67], [12.617, 11.468, 4.402]], "Ge": [[7.263, 0.543, 2.894], [0.408, 3.106, 0.828], [8.824, 1.446, 11.057], [9.195, 2.262, 7.824], [2.339, 3.268, 4.577], [12.028, 9.343, 12.912], [6.968, 0.41, 9.631], [8.486, 10.807, 9.064], [6.347, 0.142, 13.109], [0.647, 11.514, 6.199], [8.887, 8.05, 11.587], [12.754, 0.266, 1.478], [2.724, 0.702, 12.915], [11.053, 8.926, 2.266], [10.497, 4.669, 10.221], [4.856, 13.588, 6.787], [6.087, 8.002, 8.877], [3.461, 8.938, 11.092], [8.241, 6.036, 2.922], [5.236, 6.762, 12.294], [4.509, 6.301, 4.047], [1.282, 11.417, 12.614], [10.793, 5.182, 6.043], [1.926, 5.983, 2.21], [1.06, 1.059, 11.069], [5.964, 7.216, 5.734], [9.612, 3.095, 1.496], [10.498, 1.641, 3.36], [0.093, 4.58, 8.579], [7.993, 9.009, 1.1], [1.757, 1.572, 7.696], [3.387, 4.316, 1.1], [3.963, 8.502, 1.14], [10.622, 5.675, 0.196], [13.633, 7.203, 6.546], [0.934, 9.542, 2.27], [11.486, 1.884, 8.878], [11.627, 9.724, 7.507], [7.02, 3.013, 5.139], [13.651, 12.592, 8.41]], "S": [[13.57, 10.776, 0.625], [5.098, 6.454, 7.635], [9.047, 8.367, 3.159], [2.875, 1.101, 5.826], [5.985, 13.049, 1.495], [13.574, 12.933, 11.89], [8.571, 6.959, 13.7], [12.996, 4.475, 6.48], [12.195, 2.264, 0.155], [3.211, 12.15, 13.369], [7.342, 2.812, 2.661], [1.386, 9.819, 11.071], [6.442, 0.599, 4.993], [12.093, 7.513, 0.809], [8.485, 0.734, 13.174], [2.154, 3.585, 8.497], [0.164, 9.641, 7.529], [10.39, 5.107, 2.635], [12.651, 1.245, 3.619], [2.387, 6.941, 4.208], [8.934, 3.669, 11.503], [4.593, 4.172, 4.71], [11.245, 7.681, 6.689], [2.582, 10.692, 5.396]], "Se": [[0.518, 6.814, 8.953], [7.006, 6.547, 10.617], [4.519, 9.79, 9.147], [9.343, 4.805, 8.123], [0.016, 4.646, 2.61], [3.289, 6.569, 10.924], [7.948, 5.919, 5.381], [8.052, 12.829, 7.907], [10.926, 6.874, 10.917], [5.525, 1.758, 8.309], [7.675, 11.003, 11.299], [1.832, 4.169, 12.954], [2.285, 13.472, 9.182], [9.758, 2.706, 5.433], [10.204, 10.477, 0.64], [4.536, 10.109, 2.802], [13.123, 1.092, 7.2], [9.39, 13.231, 3.09], [10.836, 0.291, 10.563], [10.888, 11.471, 6.053], [6.541, 9.528, 5.936], [4.809, 1.914, 12.677], [10.786, 10.4, 9.619]]}}, "structure_relaxed_by_dft": {"cubic_cell_side_angstrom": 13.794, "positions_angstrom": {"As": [[2.571, 11.342, 3.377], [8.058, 8.765, 7.848], [1.64, 1.106, 1.49], [5.765, 12.591, 11.101], [5.179, 9.23, 12.936], [12.708, 3.496, 10.433], [5.715, 7.01, 1.996], [13.085, 9.026, 4.061], [5.597, 5.13, 0.412], [3.471, 2.312, 2.604], [1.684, 7.987, 0.75], [12.876, 11.439, 4.556]], "Ge": [[7.309, 0.54, 2.807], [0.378, 3.11, 0.895], [8.86, 1.463, 11.001], [9.29, 2.439, 7.931], [2.335, 3.367, 4.626], [12.375, 8.992, 12.946], [6.972, 0.418, 9.603], [8.459, 10.876, 9.132], [6.326, 0.187, 13.104], [0.733, 11.505, 6.406], [9.05, 8.154, 11.654], [12.836, 0.29, 1.439], [2.676, 0.688, 13.071], [11.215, 9.505, 2.335], [10.623, 4.771, 10.318], [4.866, 13.727, 6.739], [6.073, 7.867, 9.014], [3.433, 9.009, 11.228], [8.335, 6.223, 2.889], [5.149, 6.783, 12.392], [4.529, 6.36, 4.058], [1.239, 11.506, 12.793], [10.905, 5.299, 6.119], [1.911, 6.067, 2.237], [1.019, 1.054, 11.22], [6.011, 7.211, 5.769], [9.627, 3.124, 1.538], [10.563, 1.645, 3.376], [0.078, 4.652, 8.641], [8.247, 9.053, 0.916], [1.779, 1.609, 7.781], [3.363, 4.384, 1.176], [4.015, 8.576, 1.176], [10.818, 5.84, 0.273], [0.075, 7.423, 6.67], [0.953, 9.652, 2.382], [11.592, 1.956, 8.904], [11.643, 9.772, 7.588], [7.099, 2.941, 5.146], [0.057, 12.673, 8.607]], "S": [[13.626, 10.838, 0.684], [5.128, 6.379, 7.641], [9.154, 8.517, 3.059], [2.849, 1.148, 5.869], [6.031, 13.132, 1.393], [13.624, 13.016, 12.0], [8.653, 6.886, 13.721], [13.053, 4.465, 6.565], [12.269, 2.289, 0.139], [3.189, 12.259, 13.525], [7.38, 2.811, 2.642], [1.464, 10.079, 11.081], [6.551, 0.46, 4.931], [12.153, 7.649, 1.07], [8.458, 0.8, 13.135], [2.146, 3.64, 8.547], [0.109, 9.688, 7.767], [10.41, 5.106, 2.635], [12.711, 1.227, 3.626], [2.406, 6.997, 4.244], [9.058, 3.667, 11.542], [4.629, 4.206, 4.644], [11.396, 7.763, 6.62], [2.641, 10.635, 5.547]], "Se": [[0.484, 6.867, 9.118], [6.838, 6.372, 10.728], [4.535, 9.701, 9.236], [9.436, 4.996, 8.229], [0.027, 4.663, 2.694], [3.105, 6.651, 11.167], [7.979, 5.924, 5.374], [8.031, 12.864, 7.9], [11.185, 6.943, 11.048], [5.622, 1.823, 8.216], [7.731, 11.257, 11.363], [1.797, 4.202, 13.124], [2.354, 13.628, 9.302], [9.754, 2.679, 5.483], [10.171, 10.095, 13.258], [4.589, 10.194, 2.854], [13.245, 1.02, 7.299], [9.454, 13.333, 2.93], [10.879, 0.293, 10.505], [11.027, 11.511, 6.078], [6.598, 9.506, 6.066], [4.732, 1.937, 12.779], [10.772, 10.426, 9.699]]}}, "run_times": ["melt and quench on a learned NEP in LAMMPS, and an anneal on PET-MAD-S 1.6, 6 runs (95 to 101 atoms): 1,021 to 1,389 s each on 4 vCPUs (AMD EPYC).", "r²SCAN+rVV10 relaxation in VASP, 6 runs (95 to 101 atoms): 369 to 1,253 s each on 16 vCPUs (AMD EPYC, Intel Xeon).", "r²SCAN response to a field in VASP, 4 runs (95 to 101 atoms): 1,661 to 2,906 s each on 16 vCPUs (AMD EPYC).", "r²SCAN+rVV10 force constants in VASP, 4 runs (95 to 101 atoms): 518 to 826 s each on 16 vCPUs (AMD EPYC).", "r²SCAN+rVV10 elastic constants in VASP, 6 runs (95 to 101 atoms): 789 to 1,938 s each on 16 vCPUs (AMD EPYC).", "HSE06 levels in VASP, 4 runs (95 to 101 atoms): 177 to 465 s each on 16 vCPUs (AMD EPYC).", "r²SCAN optical spectrum in VASP, 4 runs (95 to 101 atoms): 468 to 664 s each on 16 vCPUs (AMD EPYC)."]}